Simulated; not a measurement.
{"formula": "CsBePuS3", "space_group": "P2_1/m", "property": "refractive index and optical absorption", "method": {"name": "r²SCAN+rVV10 by independent particles, moved to HSE06's gap, without excitons, local fields, phonons or spin–orbit coupling", "program": "dft", "known_error": "We have no test on magnets, and in our tests on 54 other crystals with direct gaps over 1.2 eV, it missed the refractive index measured below the gap by 3% on average."}, "notes": ["Spin–orbit coupling, which is left out, splits a partly filled f shell, and may change the gap and this spectrum markedly.", "The onsets share the error of HSE06's gap. We have no test on such magnets, and in our tests on four magnetic dioxides of actinides HSE06 missed the measured gap by 0.3 eV on average.", "Coordinates of k are in the reciprocal axes of the conventional cell.", "The remaining notes are on the crystal's structure and ground state.", "A partly filled 5f shell has several states in r²SCAN, and a calculation can end in one that is up to 0.1 eV per atom above the lowest, with another gap and another ranking of the magnetic orders.", "r²SCAN puts the filled 5f levels of plutonium too high and the empty ones too low, so the real gap may be much wider than r²SCAN's.", "With spin–orbit coupling a gap in r²SCAN+rVV10 is usually too narrow, so it needn't be nearer the real one than the gap without.", "r²SCAN+rVV10 can choose the wrong magnetic order, or give one to a crystal that really has none."], "caution": "Some of these results are doubtful; see the notes after them.", "values": {"refractive_index_at_long_wavelengths": 2.11, "electronic_permittivity": 4.44, "refractive_index_at_589_nm": 2.27, "refractive_index_at_589_nm_by_polarisation": {"at 25° from a": 2.03, "at 45° from c": 2.28, "along b": 2.47}, "birefringence_at_long_wavelengths": 0.237, "birefringence_at_589_nm": 0.433, "abbe_number": null, "onset_of_direct_absorption_at_1_per_μm_eV": 2.3, "onset_above_band_gap_eV": 0.0, "onset_of_direct_absorption_at_10_per_μm_eV": 2.51, "direct_absorption_at_589_nm_per_μm": 0, "efficiency_of_an_ideal_solar_cell_0.5_μm_thick_by_direct_absorption_percent": 15.5}, "structure": {"cell": {"a": 9.35, "b": 3.936, "c": 9.59, "beta": 110.1}, "sites": [["Cs", "2e", 0.2404, 0.25, 0.2051], ["Be", "2e", 0.6073, 0.25, 0.0719], ["Pu", "2e", 0.152, 0.25, 0.6686], ["S", "2e", 0.4666, 0.25, 0.8483], ["S", "2e", 0.8384, 0.25, 0.1219], ["S", "2e", 0.8392, 0.25, 0.5297]], "relaxed_in": "r²SCAN+rVV10", "starting_structure": "a calculated one from the Alexandria database"}, "ground_state": {"method": "r²SCAN+rVV10", "program": "dft", "energy_above_hull_meV_per_atom": 60, "magnetic_order": "ferromagnetic", "kind_of_order_is_decided_in_this_method": false}, "notes_on_the_results": {"notes": ["Every transition is moved up by 1.56 eV, which makes the least direct gap 2.30 eV, as in HSE06. That is also its band gap.", "The transition across r²SCAN+rVV10's least direct gap, at a point near k = (0.5, 0.45, −0.01), is forbidden or nearly so: its Kane energy 2|p|²/m is under 0.01 eV. The first transition at that point whose mean Kane energy is 1 eV or more lies 1.59 eV higher.", "Some polarisation reaches 1 per μm at 2.30 eV, and at 2.83 eV all of them do, a spread of 0.53 eV. The first polarisation lies at 51° from c and the last at 18° from a, 77° apart. In between, the strongest absorption falls back to 1.8 per μm, at 2.45 eV.", "Up to 9 eV, the mean ε₂, smoothed by 0.1 eV, has peaks of 1.5 at 2.6 eV, 1.6 at 4.8 eV and 4.8 at 7.8 eV.", "The mean index rises by 0.1969 from 656 to 486 nm, for an Abbe number of 6.4, which doesn't count, since the crystal absorbs at or near those wavelengths.", "Sunlight (AM1.5G) offers 9.0 mA/cm² above the band gap of 2.30 eV, of which a film 500 nm thick on a mirror, with no reflection at its front, absorbs 8.4. With only the radiative loss of a perfect absorber with that gap, a film's efficiency would be 15.5%. That is as uncertain as the absorption near the edge.", "The shift exceeds the gap that it corrects, so the strength of the absorption near the edge is uncertain. Where that absorption is strong, the index is uncertain too, even at long wavelengths. In a magnet one shift for all transitions is crude, and those within an ion's own shell, which colour many such crystals, are missing. With Pu, spin–orbit coupling could lower the edge by anything from almost nothing to about 1.2 eV, and no value from this spectrum is corrected for that. If p, d or f levels of Pu form a band edge, spin–orbit coupling mixes them, which can brighten a weak or forbidden transition, though not one that parity forbids, and can shrink the spread between polarisations. r²SCAN+rVV10 misplaces the f levels of Pu, so the transitions from or to them are unreliable.", "The remaining notes are on the crystal's structure and ground state.", "The ground state's moments on plutonium are the spins alone, without the orbital moments that spin–orbit coupling brings. The real moments on plutonium, and their order, may be quite different, or they may vanish.", "The magnetic order is undecided, since the lowest states are too close to rank with confidence."]}, "run_times": {"this_property": ["HSE06 single point with band energies, 2 runs (12 atoms, 30 k-points, bands at 10 k-points, spin-polarised): 6.2 to 8.8 min each on 16 vCPUs.", "PBEsol+U single point, 2 runs (12 atoms, 12 k-points, spin-polarised): 15 to 26 s each on 4 vCPUs (Intel Xeon).", "PBEsol+U search for the lowest filling of the orbitals (12 atoms, 12 k-points, spin-polarised, light settings): 75 s on 4 vCPUs (Intel Xeon).", "r²SCAN+rVV10 single point with independent-particle optics, 2 runs (12 atoms, 120 k-points, spin-polarised): 64 s (1 k-point for the optics, 43 empty bands) and 13 min (84 empty bands, k·p interpolation between the k-points) on 16 vCPUs (Intel Xeon).", "Together these used 7.8 vCPU-hours."]}}